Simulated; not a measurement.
{"formula": "PuOCl", "space_group": "P4/nmm", "property": "relaxed structure and formation energy", "method": {"name": "r²SCAN+U (U = 1 eV on Pu)", "program": "dft", "known_error": "On 18 oxides and halides of Np and Pu in our tests, each left out of the fit of its elements' energies, it missed measured formation enthalpies by 0.04 eV per atom on average, but, partly against estimated enthalpies, it put some halides 0.05 to 0.27 too low."}, "notes": ["A learned potential took the relaxation's first steps, and DFT finished it. No distortion of lower symmetry was looked for, except any that an order of spins or orbitals brings, so the crystal may be unstable against one.", "The values with spin–orbit coupling rest on a further run, with no atom moved and the spins started along c. All the others leave it out.", "The hull is built from a list of measured and predicted phases of these elements, in the same method. Most of those were relaxed by a learned potential and then loosely by DFT, which in a few left the potential's cell as it was.", "The energies of the metals with a U, and of O₂, F₂ and Cl₂, each have a shift that is fitted to measured formation enthalpies.", "The density takes Pu's mass number as 244.", "The formation energy is relative to Pu's fitted energy, O₂'s fitted energy and Cl₂'s fitted energy.", "Our list of phases has no other structure of this formula, so none was compared.", "The moments on plutonium are the spins alone, without the orbital moment, which opposes the spin and is usually as large or larger. The real moments on plutonium, and their order, may be quite different, or they may vanish. With five 5f electrons plutonium's real moment is about 1 μB at most, and with six it is zero, so a larger spin here doesn't mean a larger real moment.", "Plutonium has no stable isotope, so this crystal is radioactive.", "The formation energy isn't corrected for spin–orbit coupling.", "In our tests on NpO₂ and PuO₂, the gap in r²SCAN+U was 0.9 to 1.4 eV too narrow (against the measured gaps in McCleskey et al., J. Appl. Phys. 113, 013515, 2013).", "With spin–orbit coupling a gap in r²SCAN+U is usually too narrow, so it needn't be nearer the real one than the gap without.", "r²SCAN+U can choose the wrong magnetic order, or give one to a crystal that really has none."], "caution": "Some of these results are doubtful; see the notes after them.", "structure": {"origin_choice": 2, "cell": {"a": 4.018, "c": 6.877}, "sites": [["Pu", "2c", 0.25, 0.25, 0.1765], ["O", "2a", 0.75, 0.25, 0], ["Cl", "2c", 0.25, 0.25, 0.6306]], "relaxed_in": "r²SCAN+U (U = 1 eV on Pu)", "before_relaxation": {"source": "a measured one from the Crystallography Open Database", "space_group": "P4/nmm", "origin_choice": 2, "cell": {"a": 4.012, "c": 6.792}, "sites": [["Pu", "2c", 0.25, 0.25, 0.18], ["O", "2a", 0.75, 0.25, 0], ["Cl", "2c", 0.25, 0.25, 0.64]]}}, "values": {"formation_energy_eV_per_atom": -3.19, "energy_above_hull_meV_per_atom": 0, "band_gap_eV": 0.98, "gap_is_direct": true, "least_direct_gap_eV": 0.98, "density_g_per_cm3": 8.84, "volume_Å3_per_atom": 18.5, "magnetic_order": "ferromagnetic", "kind_of_order_is_decided_in_this_method": true, "net_moment_μB_per_formula_unit": 5.0, "band_gap_with_spin_orbit_eV": 0.83, "dimensions_of_bonding": 3, "is_polar": false, "nearest_neighbours_Å": {"Pu–O": 2.35, "Pu–Cl": 3.12}, "neighbours": {"Pu": "4 O at 2.35 Å and 5 Cl (1 at 3.12 and 4 at 3.14 Å) [1 more Cl at 3.75 Å]", "O": "4 Pu at 2.35 Å", "Cl": "5 Pu (1 at 3.12 and 4 at 3.14 Å)"}, "shortest_distances_of_other_pairs_Å": {"Pu–Pu": 3.74}, "lowest_mixture_of_other_formulas": [{"formula": "Pu2O3", "space_group": "Ia-3", "share_of_atoms": 0.556, "formation_energy_eV_per_atom": -3.512, "structure_is_from": "the Materials Project"}, {"formula": "PuCl3", "space_group": "P6_3/m", "share_of_atoms": 0.444, "formation_energy_eV_per_atom": -2.461, "structure_is_from": "the Materials Project"}], "energy_above_that_mixture_meV_per_atom": -145}, "measured": ["Measured at an unlisted temperature: a = 4.012 Å and c = 6.792 Å (Wyckoff, Crystal Structures, volume 1, 1963; COD 9009179). The relaxed volume is 1.6% larger. In the measured cell, the relaxed fractional coordinates put every atom within 0.07 Å of its measured place.", "Measured: density 8.82 g/cm³ (tetragonal).", "Measured: density 8.81 g/cm³ (tetragonal, PbFCl type).", "Measured: density 8.81 g/cm³ (tetragonal, 293 K).", "Measured: formation enthalpy -219.7 kcal/mol (298 K).", "Measured: formation enthalpy -223.6 kcal/mol (tetragonal).", "Measured: formation enthalpy -222.7 kcal/mol (298 K).", "Measured: volume 18.22 Å³/atom (diffraction)."], "notes_on_the_results": {"notes": ["The relaxed crystal is itself among the listed phases, one from the Materials Project, and the Materials Project or the COD lists a sample in its space group.", "An order of the f orbitals shifts atoms by up to 0.03 Å, which is averaged out in the structure that is given. Before that averaging, Pu has 4 O (1 at 2.32, 2 at 2.35 and 1 at 2.37 Å).", "Occupations of the f shells' natural orbitals, out of 1 for each spin, with U = 1 eV on Pu: Pu, majority 0.99 × 4, 0.98, 0.07, 0.05 and minority 0.04, 0.03, 0.02 × 5. These 5f orbitals are found without spin–orbit coupling, which would mix them, so the real states are combinations of them.", "The electrons with a U may settle in several states, and this is the lowest that a search found in this cell. The orbitals with a U have less symmetry than the starting structure, and the atoms were free to follow.", "The band gap is direct, at Γ. Both edges of the gap belong to the majority spin."]}, "run_times": {"relaxation_and_ground_state": ["r²SCAN+U single point, 22 runs (spin-polarised): from 14 s (6 atoms, 96 k-points) to 2.0 min (6 atoms, 384 k-points) on 4 vCPUs (AMD EPYC), summing to 23 min.", "r²SCAN+U search for the lowest filling of the orbitals, 3 runs (6 atoms, spin-polarised, light settings): from 16 s (24 k-points) to 82 s (32 k-points) on 4 vCPUs (AMD EPYC), summing to 2.4 min.", "r²SCAN+U relaxation, 3 runs (6 atoms, 150 k-points, spin-polarised): from 2.5 min (5 steps) to 4.5 min (9 steps) on 4 vCPUs (AMD EPYC), summing to 11 min.", "r²SCAN+U relaxation, 2 runs (spin-polarised, 2 steps): 53 s (12 atoms, 168 k-points) and 63 s (6 atoms, 336 k-points) on 16 vCPUs (AMD EPYC).", "r²SCAN+U single point with band energies (6 atoms, 336 k-points, bands at 210 k-points, spin-polarised): 31 s on 16 vCPUs (AMD EPYC).", "r²SCAN+U single point with band energies, 2 runs (6 atoms, spin-polarised): 34 s (100 k-points, bands at 17 k-points) and 91 s (336 k-points, bands at 15 k-points) on 4 vCPUs (AMD EPYC).", "r²SCAN+U+SOC single point with band energies (6 atoms, 100 k-points, bands at 17 k-points): 3.5 min on 4 vCPUs (AMD EPYC).", "r²SCAN+U+SOC single point with band energies (6 atoms, 100 k-points, with a search for the band edges over many further k-points): 2.0 min on 16 vCPUs (AMD EPYC).", "Together these used 4.0 vCPU-hours."]}}